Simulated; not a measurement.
{"formula": "Cs2CdTiS4", "space_group": "Fddd", "property": "effective masses", "method": {"name": "r²SCAN+rVV10 without spin–orbit coupling or phonons, as the bare bands' conductivity masses, averaged over each edge's carriers at 300 K", "program": "The DFT code and BoltzTraP2 26.3.1"}, "notes": ["A carrier's mass is the harmonic mean over directions.", "The distance to the next band is the least at one k-point, among the states within 0.1 eV of the edge.", "A density-of-states mass gives the effective density of states at 300 K, and can lie under the conductivity mass where a band isn't parabolic.", "Coordinates of k are in the reciprocal axes of the conventional cell.", "The remaining notes are on the crystal's structure and ground state.", "The gap in r²SCAN+rVV10 is typically 20 to 30% too narrow, by our tests."], "caution": "Some of these results are doubtful; see the notes after them.", "values": {"electron_mass_mₑ": 4.2, "electron_masses_by_direction_mₑ": {"along a": 2.2, "along b": 5.7, "along c": 12}, "electron_density_of_states_mass_mₑ": 3.6, "effective_density_of_conduction_states_at_300_K_per_cm3": 1.7e+20, "conduction_bottom_at": "Γ", "distance_to_the_next_conduction_band_eV": 0.0, "hole_mass_mₑ": 1.7, "hole_masses_by_direction_mₑ": {"along a": 0.9, "along c": 2.0, "along b": 6.5}, "hole_density_of_states_mass_mₑ": 3.2, "effective_density_of_valence_states_at_300_K_per_cm3": 1.4e+20, "valence_top_at": "near k = (0.53, 0.01, 0.01)", "distance_to_the_next_valence_band_eV": 0.15}, "structure": {"origin_choice": 2, "cell": {"a": 5.975, "b": 13.914, "c": 24.351}, "sites": [["Cs", "16g", 0.125, 0.125, 0.3012], ["Cd", "8a", 0.125, 0.125, 0.125], ["Ti", "8b", 0.125, 0.125, 0.625], ["S", "32h", 0.094, 0.2786, 0.8218]], "relaxed_in": "r²SCAN+rVV10", "starting_structure": "a calculated one from the Alexandria database"}, "ground_state": {"method": "r²SCAN+rVV10", "program": "dft", "energy_above_hull_meV_per_atom": 32, "magnetic_order": "none"}, "notes_on_the_results": {"on_the_method": {"known_error": "We have no test on bands as narrow as its electrons', whose masses depend strongly on the functional, and whose real carriers often hop as small polarons, while in our tests the holes' masses of nine semiconductors were 13% off HSE06's."}}, "run_times": {"this_property": ["r²SCAN+rVV10 single point with band energies, 5 runs (16 atoms, 20 k-points): from 8 s (bands at 37 k-points) to 41 s (bands at 153 k-points) on 16 vCPUs, summing to 2.0 min.", "r²SCAN+rVV10 single point with band energies (16 atoms, 20 k-points, bands at 1 k-point): 21 s on 4 vCPUs (Intel Xeon).", "BoltzTraP2, band interpolation and Boltzmann transport (16 atoms, 11 bands, 221 irreducible k-points): 5 s on 4 vCPUs (AMD EPYC).", "Together these used 34 vCPU-minutes."]}}